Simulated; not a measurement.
{"formula": "CeWO4Cl", "space_group": "Pc", "property": "a calculation that gave no result", "of": "relaxed structure and ground state", "method": {"name": "PBEsol", "program": "VASP 6.6.1", "in_general": "The crystal is relaxed with density functional theory in VASP, a plane-wave PAW code, using PBEsol, a GGA functional, with spin. DFT starts from a learned potential's guess (PET-MAD or PET-OMat) where that lies near the starting structure, and from the starting structure too where the guess goes far. A few collinear magnetic orders are tried wherever a moment survives, and the relaxation keeps the starting symmetry unless such an order lowers it. All this is at 0 K, for perfectly ordered crystals, without zero-point energy, spin–orbit coupling, a Hubbard U or long-range dispersion forces. VASP gives the energies, forces and stresses, and our own optimiser moves the atoms and the cell, with the stress corrected for the finite cutoff."}, "notes": ["Its times may leave out other runs that it had begun."], "structure": {"relaxed_in": null, "starting_structure": "a measured one from the Crystallography Open Database", "before_relaxation": {"space_group": "Pc", "cell": {"a": 19.606, "b": 5.895, "c": 7.801, "beta": 101.47}, "sites": [["Ce", "2a", 0, 0.0523, 0], ["Ce", "2a", 0.2076, 0.447, 0.8499], ["Ce", "2a", 0.5, 0.0542, 0.7458], ["Ce", "2a", 0.7077, 0.4475, 0.1028], ["W", "2a", 0.2817, 0.0029, 0.1087], ["W", "2a", 0.4254, 0.4984, 0.9294], ["W", "2a", 0.7819, 0.0014, 0.9141], ["W", "2a", 0.9262, 0.497, 0.7389], ["O", "2a", 0.2398, 0.276, 0.586], ["O", "2a", 0.2408, 0.2702, 0.1498], ["O", "2a", 0.2746, 0.0764, 0.8788], ["O", "2a", 0.335, 0.494, 0.9282], ["O", "2a", 0.3714, 0.008, 0.673], ["O", "2a", 0.4269, 0.4361, 0.705], ["O", "2a", 0.47, 0.243, 0.0193], ["O", "2a", 0.4741, 0.2338, 0.4542], ["O", "2a", 0.7403, 0.2711, 0.8424], ["O", "2a", 0.7413, 0.2776, 0.3952], ["O", "2a", 0.7705, 0.0649, 0.1379], ["O", "2a", 0.834, 0.487, 0.669], ["O", "2a", 0.8715, 0.028, 0.4291], ["O", "2a", 0.9343, 0.4565, 0.9679], ["O", "2a", 0.9731, 0.239, 0.2623], ["O", "2a", 0.9741, 0.2463, 0.7056], ["Cl", "2a", 0.0917, 0.4903, 0.0445], ["Cl", "2a", 0.1145, 0.0108, 0.8077], ["Cl", "2a", 0.5919, 0.4882, 0.7957], ["Cl", "2a", 0.615, 0.0153, 0.0579]]}}, "notes_on_the_results": {"notes": ["It was stopped before it finished."]}, "run_times": {"this_calculation": ["The learned potential PET-MAD, first guess at the structure, which DFT may not use (56 atoms): 25 s on 4 vCPUs (AMD EPYC).", "VASP, PBEsol single point, 2 runs (56 atoms, 9 k-points, spin-polarised, light settings): 2.3 to 2.8 h each on 32 vCPUs (AMD EPYC).", "The learned potential PET-OMat, finite-difference Hessian to precondition DFT's relaxation, 2 runs (56 atoms): 38 to 41 s each on 4 vCPUs (AMD EPYC).", "VASP, PBEsol relaxation, unfinished, 2 runs (56 atoms, spin-polarised): 5.0 h (32 k-points) and 10 h (12 k-points) on 32 vCPUs (AMD EPYC).", "Together these used 643 vCPU-hours."]}}